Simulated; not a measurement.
{"formula": "Y3InSe", "space_group": "Pnma", "property": "electric field gradients and quadrupole couplings", "method": {"name": "r²SCAN+rVV10", "program": "dft", "known_error": "In our tests on 74 crystals, none a known magnet or with a U, 83 quadrupole couplings lay typically 10% from the measured ones, but small ones can be far off, and in four salts with nearly degenerate d orbitals Fe's Mössbauer splittings were mostly 1.6 to 3 times too large."}, "notes": ["The gradients are for atoms at rest. Vzz is the tensor's principal value of largest size. A coupling is the size of eQVzz/h, for the isotope's tabulated quadrupole moment Q (Stone, IAEA, INDC(NDS)-0833, 2021). A site's number counts its element's sites in the structure's order.", "Spin–orbit coupling is left out, which can move the gradients at and beside In. In our tests it moved some heavy elements' by next to nothing, and Bi's in Bi₂Se₃ by over half."], "caution": "Some of these results are doubtful; see the notes after them.", "structure": {"cell": {"a": 9.033, "b": 4.008, "c": 15.033}, "sites": [["Y", "4c", 0.0356, 0.25, 0.1181], ["Y", "4c", 0.1578, 0.25, 0.5141], ["Y", "4c", 0.296, 0.25, 0.7818], ["In", "4c", 0.4289, 0.25, 0.173], ["Se", "4c", 0.1578, 0.25, 0.9459]], "relaxed_in": "r²SCAN+rVV10", "starting_structure": "a calculated one from the Alexandria database"}, "values": {"sites": {"Y1": {"Vzz_1e21_V_per_m2": -2.69, "asymmetry": 0.55}, "Y2": {"Vzz_1e21_V_per_m2": 1.89, "asymmetry": 0.33}, "Y3": {"Vzz_1e21_V_per_m2": -2.29, "asymmetry": 0.41}, "In": {"Vzz_1e21_V_per_m2": 12.7, "asymmetry": 0.4, "Vzz_axis": "along b", "isotope": "115In", "quadrupole_coupling_size_MHz": 238, "highest_NQR_line_MHz": 39.1}, "Se": {"Vzz_1e21_V_per_m2": -1.3, "asymmetry": 0.84}}}, "ground_state": {"method": "r²SCAN+rVV10", "program": "dft", "energy_above_hull_meV_per_atom": 20, "magnetic_order": "antiferromagnetic"}, "notes_on_the_results": {"notes": ["By Löwdin's projections, In's p orbital along the axis of Vzz holds 0.77 electrons, and the two across it 0.99 each on average. These counts move charge from anions to cations, so they compare only between sites with like neighbours, and to about 0.03 electron. In our tests such counts followed large changes of a gradient, but not always those of about 10%.", "At Y1, Y2, Y3 and Se, a coarser mesh of k-points may change the gradient by up to a quarter, or by 0.04 × 10²¹ V/m² where it is small.", "The gradients are those of the magnetic state, whose order, uneven filling of the orbitals or slight distortion can give a site a gradient or an asymmetry that the structure's symmetry forbids. Where it makes a site's atoms differ, the largest is given. Vzz runs from +12.1 to +12.7 at In, from +1.77 to +1.89 at Y2, from −2.29 to −2.00 at Y3 and from −1.30 to +1.23 at Se. An NQR line leaves out the hyperfine field of that order, which would split it.", "Where the asymmetry is near 1, Vzz's sign and axis say little.", "The remaining notes are on the crystal's structure and ground state.", "Each spin is spread over several atoms or lies between them. The spin density's absolute value adds up to 1.19 μB per formula unit, and the moments within atomic spheres, without their signs, to 0.37. The state that counts as parallel spins has a net moment of 0.80 μB per formula unit. DFT often gives a metal weak moments that the real one lacks, so this one's may not be real."]}, "run_times": {"this_property": ["r²SCAN+rVV10 single point with electric field gradients, 2 runs (40 atoms, spin-polarised): 6.2 min (56 k-points) and 11 min (117 k-points) on 16 vCPUs (Intel Xeon).", "r²SCAN+rVV10 single point (40 atoms, 96 k-points, spin-polarised): 18 min on 16 vCPUs (Intel Xeon).", "Together these used 9.5 vCPU-hours."]}}